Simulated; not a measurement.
{"material": "amorphous Ge₁₄Te₇₃Se₁₃", "family": "infrared chalcogenide glasses", "design": {"base": "Te", "second": "Ge", "second_percent": 14, "third": "Se", "third_percent": 13, "fourth": null, "fourth_percent": 0}, "nominal_atomic_percent": {"Ge": 14.0, "Se": 13.0, "Te": 73.0}, "method": "A learned potential (a NEP) cooled 6 melts of about 100 atoms (starting temperature 1200 K) at 0.7 K/ps, under 0.3 GPa, and another, PET-MAD, annealed them. r²SCAN+rVV10 then relaxed each glass's atoms and volume at 0 K. The melts were cooled under a load, which was chosen to bring six trial glasses near their measured densities. So fast a quench leaves more disorder than a real glass has, and the composition may really crystallise or unmix. VASP then calculated the cells in r²SCAN+rVV10 at one k-point, without spin. A cell counts as relaxed if no force is over 0.15 eV/Å. A learned potential proposes how the ions follow a strain or a field, and directions in which it slides are pinned. That can leave one cell's modulus a fifth too high. The moduli are Voigt's averages, an upper bound. Neighbours are counted within 0.4 Å of the sum of their covalent radii but not across four-membered rings, and their means are over the atoms. The mean bond length averages each kind of bond's median. The formation energy is from the elements' crystals and molecules, whose runs had their own cutoff and k-meshes, with no correction. The electrons' responses are plain r²SCAN's. The spectrum is of independent electrons on a finer mesh, with the empty bands raised by HSE06's shift. Tauc's line is fitted where α is 100,000 to 400,000 per cm. The index is at 1550 nm, from that spectrum alone. The index leaves out the defects' absorption, below the Tauc gap or under 0.25 eV in r²SCAN. A nearly gapless cell's index can be a fifth from the others'.", "check_against_measurements": {"summary": "Against measurements on chalcogenide films and glasses, this method's mean error, and its root-mean-square error in a change, were: density 3% low and 4% (32 cases, and 1 with no value); Young's modulus 14% low and 20% (32 cases); index 7% high and 11% (18 cases); dielectric constant κ 4% high and 24% (8 cases, and 2 with no value); Tauc gap 22% low and 29% (27 cases). Over amorphous materials of all sorts, they were 1% high and 2% for 50 bond lengths, and 1% high and 13% for 53 coordination numbers. Between like materials the Tauc gap did no better than predicting no change. There were too few cases to judge dielectric constant κ. No formation energy or thermal conductivity was compared.", "properties": {"density": {"bar": "met", "least_change_taken_as_resolved": "10%"}, "Young's modulus": {"bar": "missed, with an error in a change of 20%, against a bar of 13% and 44% for predicting no change", "least_change_taken_as_resolved": "22%"}, "refractive index": {"bar": "missed, with an error in a change of 11%, against a bar of 3.5% and 22% for predicting no change", "least_change_taken_as_resolved": "13%"}, "mean bond length": {"bar": "missed, with an error in a change of 2.7% among films, against a bar of 2% and 22% for predicting no change", "least_change_taken_as_resolved": "4%"}, "mean coordination number": {"bar": "missed, with an error in a change of 13% (15% among films), against a bar of 10% and 69% for predicting no change", "least_change_taken_as_resolved": "17%"}}, "failed": {"Tauc gap, between like materials": "an error in a change of 29%, against a bar of 9% and 24% for predicting no change"}}, "remarks": ["Tauc's line is fitted to the cells' mean r²SCAN spectrum of independent electrons, raised by that much, where α is 100,000 to 400,000 cm⁻¹."], "density_g_per_cm3": {"mean": 5.402, "standard_error": 0.022, "cells": 6}, "youngs_modulus_gpa": {"mean": 19.528, "standard_error": 0.35, "cells": 6}, "refractive_index": {"mean": 4.349, "standard_error": 0.132, "cells": 4}, "tauc_gap_ev": {"mean": 0.696, "standard_error": 0.043, "cells": 4}, "mean_coordination": {"mean": 2.42, "standard_error": 0.009, "cells": 6}, "mean_bond_length_angstrom": {"mean": 2.692, "standard_error": 0.005, "cells": 6}, "formation_energy_ev_per_atom": {"mean": 0.049, "standard_error": 0.002, "cells": 6}, "reuss_lower_bound_on_youngs_modulus_gpa": 18.067, "neighbours": {"Ge": {"Ge": {"number": 0.071, "median_distance_angstrom": 2.513}, "Se": {"number": 1.476, "median_distance_angstrom": 2.389}, "Te": {"number": 2.333, "median_distance_angstrom": 2.628}}, "Se": {"Ge": {"number": 1.59, "median_distance_angstrom": 2.389}, "Te": {"number": 0.436, "median_distance_angstrom": 2.62}}, "Te": {"Ge": {"number": 0.447, "median_distance_angstrom": 2.628}, "Se": {"number": 0.078, "median_distance_angstrom": 2.62}, "Te": {"number": 1.685, "median_distance_angstrom": 2.835}}}, "spectrum": {"note": "Near and below the gap it includes the defect states that so fast a quench leaves.", "photon_energy_ev": [0.2, 0.7, 1.2, 1.7, 2.2, 2.7, 3.2, 3.7], "epsilon_2": [0.0, 6.425, 7.561, 14.43, 17.275, 16.593, 13.65, 10.447]}, "notes_on_the_results": {"remarks": ["Cell 1 gave no response to a field. Its gap in r²SCAN is under 0.25 eV, which is too narrow for a finite field.", "Cell 2 gave no response to a field. Its gap in r²SCAN is under 0.25 eV, which is too narrow for a finite field.", "Cell 3 gave no response to a field. Its gap in r²SCAN is under 0.25 eV, which is too narrow for a finite field.", "Cell 4 gave no response to a field. Its gap in r²SCAN is under 0.25 eV, which is too narrow for a finite field.", "HSE06's highest filled and lowest empty levels at Γ, which may be a defect's, lie 0.29, 0.37, 0.30, 0.38 eV apart in the cells. It puts the six levels on each side of the gap 0.30 eV further apart, on average, than r²SCAN does.", "The cells' own indices are 4.178, 4.578, 4.060, 4.562, and those cells' mean density is 5.428 g/cm³.", "These cells' mean spectrum absorbs at the index's wavelength (α is about 50,000 cm⁻¹), so that figure is the real part."]}, "run_times": ["melt and quench on a learned NEP in LAMMPS, and an anneal on PET-MAD-S 1.6, 6 runs (100 atoms): 1,071 to 1,111 s each on 4 vCPUs (AMD EPYC).", "r²SCAN+rVV10 relaxation in VASP, 6 runs (100 atoms): 814 to 2,144 s each on 16 vCPUs (AMD EPYC, Intel Xeon).", "a step, with no result, 4 runs: 79 to 95 s each on 16 vCPUs (AMD EPYC, Intel Xeon).", "r²SCAN+rVV10 elastic constants in VASP, 6 runs (100 atoms): 1,236 to 1,979 s each on 16 vCPUs (AMD EPYC, Intel Xeon).", "HSE06 levels in VASP, 4 runs (100 atoms): 232 to 269 s each on 16 vCPUs (AMD EPYC, Intel Xeon).", "r²SCAN optical spectrum in VASP, 4 runs (100 atoms): 543 to 850 s each on 16 vCPUs (AMD EPYC, Intel Xeon)."]}